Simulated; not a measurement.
{"formula": "KFeGaF6", "space_group": "C2/c", "property": "band gap", "method": {"name": "HSE06, without phonons or spin–orbit coupling", "program": "dft", "known_error": "In our tests on 44 magnetic insulators of 3d metals, HSE06 missed the measured gap, mostly an edge of absorption, by 0.7 eV on average, and was usually too wide."}, "notes": ["The least direct gap is taken within one spin.", "HSE06's band edges were sought on its k-mesh, at points where the ground state's bands lie at or near their edges, and where its own levels pointed to a narrower gap. So a place that symmetry doesn't fix is usually taken from those bands, and is only rough.", "Excitations within a partly filled d shell can absorb light far below this gap.", "Coordinates of k are in the reciprocal axes of the conventional cell.", "The remaining notes are on the crystal's structure and ground state.", "The crystal's structure is within 0.1 Å of space group P-31c.", "r²SCAN+U can choose the wrong magnetic order, or give one to a crystal that really has none.", "With a U, an order of the d orbitals can distort a crystal far more than it really does."], "caution": "The crystal's structure or ground state is in some doubt; see the notes after the results.", "structure": {"cell": {"a": 5.339, "b": 9.292, "c": 11.212, "beta": 90.04}, "sites": [["K", "4a", 0, 0, 0], ["Fe", "4e", 0, 0.3336, 0.25], ["Ga", "4e", 0, 0.667, 0.25], ["F", "8f", 0.1225, 0.4882, 0.8445], ["F", "8f", 0.1656, 0.1962, 0.8466], ["F", "8f", 0.2025, 0.1802, 0.343]], "relaxed_in": "r²SCAN+U (U = 2.5 eV on Fe)", "starting_structure": "a calculated one from the Alexandria database"}, "values": {"band_gap_eV": 3.69, "gap_type": "between opposite spins", "valence_top_at": "near k = (0.6, 0, −0.25)", "conduction_bottom_at": "Γ", "least_direct_gap_eV": 3.88, "least_direct_gap_at": "Γ", "sizes_of_the_largest_moments_within_atomic_spheres_μB": {"Fe": 3.51}}, "ground_state": {"method": "r²SCAN+U", "program": "dft", "energy_above_hull_meV_per_atom": 14, "band_gap_eV": 3.04, "magnetic_order": "ferromagnetic", "kind_of_order_is_decided_in_this_method": false}, "notes_on_the_results": {"notes": ["The valence top is in the minority spin, and the conduction bottom in the other.", "The remaining notes are on the crystal's structure and ground state.", "The crystal's relaxation began in space group P-31c with 18 atoms in the primitive cell, and didn't keep that symmetry.", "The magnetic order is undecided, since the lowest states are too close to rank with confidence.", "The gap depends on the order: in r²SCAN+U and on the same k-points, another state, with opposed spins and no net moment, has a gap that is 0.07 eV wider."]}, "run_times": {"this_property": ["HSE06 single point with band energies (18 atoms, 24 k-points, bands at 5 k-points, spin-polarised): 44 s on 16 vCPUs (AMD EPYC)."]}}